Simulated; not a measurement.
{"formula": "Rb2Cu2Cl5", "space_group": "Ima2", "property": "relaxed structure and formation energy", "method": {"name": "r²SCAN+U+rVV10 (U = 3 eV on Cu)", "program": "dft", "known_error": "On oxides, oxysalts and halides of mono- and divalent Cu in our tests, each left out of the fit of its elements' energies, it missed measured formation enthalpies by 0.02 eV per atom on average. Its competing phases and elements may have used any of our builds. Put on one zero, their energies agreed within 0.13 meV per atom in nine of ten, but about one magnetic run in fifty ended in another state."}, "notes": ["A learned potential took the relaxation's first steps, and DFT finished it. No distortion of lower symmetry was looked for, except any that an order of spins or orbitals brings, so the crystal may be unstable against one.", "The hull is built from a list of measured and predicted phases of these elements, in the same method. Most of those were relaxed by a learned potential and then loosely by DFT, which in a few left the potential's cell as it was.", "The energies of the metals with a U, and of O₂, F₂ and Cl₂, each have a shift that is fitted to measured formation enthalpies.", "The states at the Fermi level are averaged over about 0.1 eV.", "A label such as Cu1 counts that element's sites, in the structure's order.", "The formation energy is relative to bcc Rb, Cu's fitted energy and Cl₂'s fitted energy.", "Our list of phases has no other structure of this formula, so none was compared.", "r²SCAN+U+rVV10 can choose the wrong magnetic order, or give one to a crystal that really has none."], "caution": "Some of these results are doubtful; see the notes after them.", "structure": {"cell": {"a": 21.221, "b": 6.634, "c": 6.662}, "sites": [["Rb", "8c", 0.1101, 0.0016, 0], ["Cu", "4a", 0, 0, 0.5007], ["Cu", "4b", 0.25, 0.5813, 0.9631], ["Cl", "4b", 0.25, 0.6012, 0.6103], ["Cl", "8c", 0.0001, 0.7497, 0.7505], ["Cl", "8c", 0.1484, 0.007, 0.5103]], "relaxed_in": "r²SCAN+U+rVV10 (U = 3 eV on Cu)", "before_relaxation": {"source": "a calculated one from the Alexandria database", "space_group": "Ima2", "cell": {"a": 22.11, "b": 6.721, "c": 6.744}, "sites": [["Rb", "8c", 0.1131, 0.0006, 0], ["Cu", "4a", 0, 0, 0.4987], ["Cu", "4b", 0.25, 0.5778, 0.9651], ["Cl", "4b", 0.25, 0.6074, 0.618], ["Cl", "8c", 0.0003, 0.7499, 0.7488], ["Cl", "8c", 0.152, 0.0127, 0.5126]]}}, "values": {"formation_energy_eV_per_atom": -1.418, "energy_above_hull_meV_per_atom": 18, "band_gap_eV": 0.0, "states_at_fermi_level_per_eV_per_atom": 0.26, "unenhanced_sommerfeld_coefficient_mJ_per_K2_per_mol_of_atoms": 0.62, "density_g_per_cm3": 3.37, "volume_Å3_per_atom": 26.05, "magnetic_order": "ferromagnetic", "kind_of_order_is_decided_in_this_method": false, "net_moment_μB_per_formula_unit": 0.65, "dimensions_of_bonding": 3, "is_polar": true, "nearest_neighbours_Å": {"Cu–Cl": 2.26, "Rb–Cl": 3.13}, "neighbours": {"Rb": "9 Cl at 3.13 to 3.50 Å", "Cu1": "6 Cl (4 at 2.35 and 2 at 3.15 Å) [CuCl₄ square]", "Cu2": "4 Cl (2 at 2.26, 1 at 2.32 and 1 at 2.35 Å) [CuCl₄, with angles of 99, 100, 112 and 146°]", "Cl1": "2 Cu at 2.32 and 2.35 Å (118° apart) and 2 Rb at 3.13 Å", "Cl2": "2 Cu at 2.35 Å (180° apart) and 4 Rb (2 at 3.31 and 2 at 3.32 Å)", "Cl3": "2 Cu at 2.26 and 3.15 Å and 4 Rb (2 at 3.36, 1 at 3.47 and 1 at 3.50 Å)"}, "lowest_mixture_of_other_formulas": [{"formula": "Rb3Cu2Cl7", "space_group": "Ccce", "share_of_atoms": 0.667, "formation_energy_eV_per_atom": -1.533, "structure_is_from": "the Materials Project"}, {"formula": "RbCu2Cl3", "space_group": "Cmcm", "share_of_atoms": 0.333, "formation_energy_eV_per_atom": -1.242, "structure_is_by_analogy": true}], "energy_above_that_mixture_meV_per_atom": 18}, "notes_on_the_results": {"notes": ["Through its 6 Cl, Cu1 shares corners with 6 Cu (Cu–Cl–Cu 162 to 180°). Through its 4 Cl, Cu2 shares corners with 4 Cu (Cu–Cl–Cu 118 to 162°). That count leaves out Rb.", "The relaxed crystal is itself among the listed phases, one from Alexandria.", "The magnetic order is undecided, since the lowest states are too close to rank with confidence.", "Occupations of the d shells' natural orbitals, out of 1 for each spin, with U = 3 eV on Cu: Cu1, majority 1.00 × 3, 0.99, 0.90 and minority 1.00 × 3, 0.99, 0.89; Cu2, majority 1.00 × 4, 0.99 and minority 1.00 × 2, 0.99 × 2, 0.62.", "The electrons with a U may settle in several states, and this is the lowest that a search found in this cell.", "Its electrons could fill whole bands, but these overlap the next by at least 1.03 eV.", "The crystal comes out as a metal with its U, which suits insulators: a U favours moments, and an order of charges or orbitals that would open a gap can be missed."]}, "run_times": {"relaxation_and_ground_state": ["The learned potential PET-MAD, first guess at the structure, which DFT may not use (18 atoms): 9 s on 4 vCPUs (Intel Xeon).", "r²SCAN+U+rVV10 single point, 5 runs (18 atoms): from 20 s (36 k-points, light settings) to 44 s (24 k-points, spin-polarised) on 4 vCPUs (Intel Xeon), summing to 2.6 min.", "r²SCAN+U+rVV10 single point, 20 runs (spin-polarised): from 11 s (18 atoms, 64 k-points, light settings) to 4.6 min (36 atoms, 144 k-points) on 16 vCPUs, summing to 22 min.", "r²SCAN+U+rVV10 search for the lowest filling of the orbitals, 2 runs (18 atoms, 9 k-points, spin-polarised, light settings): 80 s to 7.9 min each on 4 vCPUs (Intel Xeon).", "r²SCAN+U+rVV10 relaxation (18 atoms, 120 k-points, spin-polarised, 5 steps): 2.4 min on 16 vCPUs (Intel Xeon).", "r²SCAN+U+rVV10 single point with band energies (18 atoms, 288 k-points, bands at 106 k-points, spin-polarised): 59 s on 16 vCPUs (AMD EPYC).", "Together these used 7.6 vCPU-hours."]}}